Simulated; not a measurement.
{"formula": "Mn13Si3", "space_group": "P4mm", "property": "a calculation that gave no result", "of": {"calculation": "small strains"}, "method": {"name": "small strains, for the crystal as relaxed in r²SCAN", "program": "The DFT code for the ground state"}, "notes": ["The remaining notes are on the crystal's structure and ground state.", "r²SCAN can give a metal moments that are too large, or that the real one lacks, and can choose the wrong order.", "r²SCAN's large moments on Mn made several metals' volumes over 5% too large in our tests."], "caution": "The crystal's structure or ground state is in some doubt; see the notes after the results.", "structure": {"cell": {"a": 5.304, "c": 7.131}, "sites": [["Mn", "1a", 0, 0, 0], ["Mn", "1a", 0, 0, 0.4734], ["Mn", "1b", 0.5, 0.5, 0.5038], ["Mn", "2c", 0.5, 0, 0.9878], ["Mn", "4d", 0.2473, 0.2473, 0.7359], ["Mn", "4d", 0.2571, 0.2571, 0.2426], ["Si", "1b", 0.5, 0.5, 0.9826], ["Si", "2c", 0.5, 0, 0.4899]], "relaxed_in": "r²SCAN", "starting_structure": "a calculated one, made by putting other elements into a structure from the Materials Project or the Crystallography Open Database and relaxing it with the learned potential PET-OMat"}, "ground_state": {"method": "r²SCAN", "program": "dft", "energy_above_hull_meV_per_atom": 60, "magnetic_order": "antiferromagnetic", "kind_of_order_is_decided_in_this_method": false}, "notes_on_the_results": {"notes": ["A strained cell's electrons did not reach self-consistency.", "The remaining notes are on the crystal's structure and ground state.", "The crystal's relaxation began in space group Pm-3m with 16 atoms in the primitive cell, and didn't keep that symmetry.", "The magnetic order is undecided, since the lowest states are too close to rank with confidence."]}, "run_times": {"this_calculation": ["r²SCAN relaxation in a fixed cell for the elastic constants (32 atoms, 605 k-points, spin-polarised, 7 steps): 30 min on 32 vCPUs (AMD EPYC).", "r²SCAN relaxation in a fixed cell for the elastic constants, with its SCF unconverged, 2 runs (32 atoms, 605 k-points, spin-polarised): 19 to 21 min each on 32 vCPUs (AMD EPYC).", "r²SCAN relaxation in a fixed cell for the elastic constants, with its SCF unconverged, 2 runs (32 atoms, 605 k-points, spin-polarised): 7.9 to 8.2 min each on one H100 GPU.", "Together these used 37 vCPU-hours and 16 min of an H100."]}}